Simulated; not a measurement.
{"subject": "A step of wet etching: the Ge–H bond of GeH(GeH₃)₂–H, attacked in water by peracetic acid, as an oxidant, with 3 further water molecules", "context": "The cluster is a free molecule that stands for one site of germanium, with no lattice to hold it. The etchant is met in mixtures of HF, H₂O₂ and acetic acid. Clusters and etchants are crossed systematically, so this needn't be a workable etch, and one step's rate isn't a film's etch rate.", "cluster_smiles": "[GeH3][GeH:1]([GeH3])[H:2]", "etchant_smiles": "[OH:3][O:4]C(C)=O", "numbered_atoms": "1 is the centre, 2 leaves it, and 3 or an atom like it attacks, and parts from 4. Protons on N, O, S and halogens are free to move, so the names are of the starting forms.", "total_charge": 0, "method": {"search": "A learned potential (OrbMol-v2), with a correction for the solvent that we fitted to DFT, searched at random for the complexes, intermediates and saddles, with protons passing directly or by way of the other molecules. It kept only paths on which the named etchant breaks the named bond, though a water may bind the centre too, and which leave the cluster's other bonds whole. So an attack by another of the molecules, on another bond or on a capping group may be faster. Most of that search ran on a quicker network that we taught to copy the potential, which then refined the lowest. All structures are closed shells, so no path by way of radicals, or of the solid's own electrons and holes, was searched.", "structures_and_vibrations": "B3LYP-D4 in PySCF, in a C-PCM continuum of water with SMD's radii (but at least 2 Å for metals), then converged the lowest candidates, followed each saddle downhill to both its ends by relaxations in short steps, and gave the vibrations, by differences of its forces. Its basis is def2-SVP on H to F, and def2-TZVP on heavier atoms without the main groups' f functions, with diffuse functions on N, chalcogens and halogens. Every structure, vibration and energy here is from DFT or beyond. ", "energies": "Final energies are single points by PySCF, in the def2-TZVPD basis with density fitting, in SMD's continuum of water at 25 °C, with SMD18's radii for Br and I and at least 2 Å for each metal. Elements past Kr have def2's scalar-relativistic core potentials, and there is no other relativity, no spin–orbit coupling and no counterpoise correction. The second continuum is C-PCM, with 1.2 times the van der Waals radii (1.32 Å for H, and at least 2.4 Å for metals) and no surface tensions. The values in a vacuum are on the same structures. There most ions with two or more negative charges don't bind their last electrons, which only the basis holds in. CCSD(T) is a composite estimate of its basis limit in a vacuum, with ωB97M-V's solvation energy added: Hartree–Fock in quadruple zeta, MP2's correlation extrapolated from triple and quadruple zeta (both by PySCF), and Psi4's DLPNO-CCSD(T) less its local MP2 in triple zeta, with its normal cut-offs, but for a tight one on pairs and looser ones on triples. The bases are jun-cc-pV(n+d)Z for H, B to F and Al to Cl, cc-pwCVnZ for the d block, and aug-cc-pwCVnZ less its highest diffuse shell for the heavier p block, with core potentials from Cu on. The d block's outer cores and the heavier p block's d shells are correlated, and other cores are frozen. On 14 small reactions of ours, the local approximation was 0.014 eV (0.6% of their mean size) from canonical CCSD(T) on average, and at most 0.04 eV (3%), and bound every complex a little too weakly.", "charges_and_bond_orders": "Charges, Wiberg's bond orders (both in intrinsic atomic orbitals) and frontier levels are ωB97M-V's in SMD. Atoms are numbered by their lines in that point's own structure, and angles are in degrees.", "free_energies": "A free energy adds to each method's energy the zero-point and thermal terms of a rigid rotor and harmonic oscillator, with Grimme's free-rotor entropy for soft modes, at 1 mol/L. Each state is the lowest arrangement that was found for it, with no symmetry number or entropy of conformers, so values are for one bond. Changes of conformer and of hydrogen bonds, the moves of protons away from an intermediate's centre or within the reactants' and products' complexes, and a metal's uptake of water are all taken to be fast.", "barriers_and_rates": "The barrier is the largest rise in free energy along the path, from the separate reactants, their complex, or any intermediate that is reached before that rise's top. B3LYP-D4, with estimated thermal terms, judges which minima off the path are so reached. But where such a minimum seemed deep enough to raise the barrier, and its way in lay within about 30 kJ/mol of that top, ωB97M-V at 25 °C settles it for all methods. Every method's barrier is along the path that is lowest by ωB97M-V, which needn't be its own lowest. Rates are Eyring's, with no tunnelling or recrossing. The continuum is that of pure water at 25 °C at every temperature, which is a rough stand-in for a hot or concentrated bath, and its own entropy is counted in the energy. Bringing molecules together costs a gas's entropy here, so a barrier from the separate reactants probably grows too fast with temperature, by roughly 15 kJ/mol in 100 K, and these rates give no reliable activation energy."}, "known_errors": "These calculations missed their check against measurements, in every method. On 31 measured rates of molecules in water, ωB97M-V's barriers are 13 kJ/mol (17%) off on average, which is over a hundredfold in rate. It orders 49 of 53 clearly different pairs of molecules' rates rightly, but its differences are about as far off as the measured ones are large. Against 19 etch rates of Si, Ge and their compounds, each taken as one site's barrier, it's 27 kJ/mol (30%) off, and orders only 16 of 21 clear pairs rightly, so it doesn't predict selectivities. Its 22 activation energies are 30 kJ/mol (51%) too low on average. No molecule tested an oxidation, fluoride's attack on Si, or any bond of Si or Ge but Si–O, and nothing tested HfO₂, ZrO₂, a low-k film or any III–V compound but AlN. For bonds of Ge, ωB97M-V rightly makes SiGe slower than Si in TMAH, but with a barrier 40 kJ/mol (46%) too high. That of Ge in H₂O₂ is 57 (83%) too high, which wrongly makes it slower than Si there, though it really etches far faster. In our oxidations by peroxides, ωB97M-V is on average 14 kJ/mol (about 12% of the barrier) above CCSD(T) at 100 highest saddles whose O–O is over 1.7 Å, by up to 49, but on average level with it at 292 shorter ones. So a barrier with a long O–O is probably too high, and its choice between two mechanisms with unlike O–O lengths is unreliable. The products' complex is the lowest oxidised form that was found, which may lie further steps beyond the last saddle. In our own tests, three new searches in place of the one, with an earlier and less thorough way of following them up, moved 102 barriers by 4 kJ/mol (6%) on average, 13 of them by over 10, and by at most 26. Converging and vibrating the structures again in a triple-zeta basis on every atom moved 21 smaller cases' barriers by 1.2 kJ/mol (1.4%) on average, and by at most 4. The forces leave out the grid's response. Adding it, on a finer grid, moved 34 structures' free energies by 0.3 kJ/mol on average (0.4% of a typical barrier), and by at most 3.", "separate_reactants": {"about": "The zero of every level is the cluster alone at 1 mol/L, and the etchant together with its waters at 1 mol/L, each in the continuum.", "cluster": {"centre": "Ge2", "centre's_charge": 0.15, "centre's_neighbours": [{"atoms": "Ge2–H7", "group": "H, which leaves", "length_ang": 1.546, "bond_order": 0.97, "charge": -0.08}, {"atoms": "Ge2–Ge1", "group": "GeH₃", "length_ang": 2.437, "bond_order": 0.99, "charge": 0.28, "angle_from_the_leaving_atom": 110}, {"atoms": "Ge2–Ge3", "group": "GeH₃", "length_ang": 2.437, "bond_order": 0.99, "charge": 0.28, "angle_from_the_leaving_atom": 110}, {"atoms": "Ge2–H8", "group": "H", "length_ang": 1.546, "bond_order": 0.97, "charge": -0.08, "angle_from_the_leaving_atom": 107}], "highest_filled_eV": -9.348, "lowest_empty_eV": 1.337}, "etchant_with_its_waters": {"molecules": "C₂H₄O₃ + 3 H₂O", "highest_filled_eV": -11.032}}, "mechanism": "oxidation in one step", "lowest_path_found": [{"point": "the reactants' complex", "molecules": "C₂H₄O₃ + Ge₃H₈ + 3 H₂O", "free_energy_at_25_C_kJ_per_mol": {"ωB97M-V": 19.5, "PBE0-D3(BJ)": 18.8, "r²SCAN-D4": 20.9, "LC-ωPBE-D3(BJ)": 17.4, "ωB97M-V in C-PCM": 39.0}, "energy_without_thermal_terms_by_ωB97M-V_kJ_per_mol": -33.6, "centre": "Ge2", "centre's_charge": 0.14, "centre's_neighbours": [{"atoms": "Ge2–H4", "group": "H, which leaves", "length_ang": 1.547, "bond_order": 0.97, "charge": -0.07}, {"atoms": "Ge2–Ge1", "group": "GeH₃", "length_ang": 2.437, "bond_order": 1.0, "charge": 0.27, "angle_from_the_leaving_atom": 109}, {"atoms": "Ge2–Ge3", "group": "GeH₃", "length_ang": 2.434, "bond_order": 1.0, "charge": 0.27, "angle_from_the_leaving_atom": 109}, {"atoms": "Ge2–H16", "group": "H", "length_ang": 1.54, "bond_order": 0.96, "charge": -0.08, "angle_from_the_leaving_atom": 107}], "imaginary_modes_counted_as_real_per_cm": ["2i"]}, {"point": "saddle 1", "what": "Between the two ends of its descents, Ge2–O5 forms, H4–O5 forms, Ge2–H4 breaks, O5–O6 breaks, H28 moves from O12 to O6 and H29 moves from O5 to O12.", "unstable_mode_per_cm": "788i", "that_mode_mostly_changes": ["H4–O5", "Ge2–H4"], "free_energy_at_25_C_kJ_per_mol": {"ωB97M-V": 124.7, "PBE0-D3(BJ)": 96.1, "r²SCAN-D4": 64.0, "LC-ωPBE-D3(BJ)": 143.0, "ωB97M-V in C-PCM": 142.8}, "energy_without_thermal_terms_by_ωB97M-V_kJ_per_mol": 78.2, "centre": "Ge2", "centre's_charge": 0.2, "centre's_neighbours": [{"atoms": "Ge2–H4", "group": "H, which leaves", "length_ang": 1.633, "bond_order": 0.68, "charge": 0.01}, {"atoms": "Ge2–Ge1", "group": "GeH₃", "length_ang": 2.44, "bond_order": 0.98, "charge": 0.29, "angle_from_the_leaving_atom": 106}, {"atoms": "Ge2–Ge3", "group": "GeH₃", "length_ang": 2.436, "bond_order": 0.99, "charge": 0.29, "angle_from_the_leaving_atom": 109}, {"atoms": "Ge2–O5", "group": "OH(O)", "length_ang": 3.006, "bond_order": 0.11, "charge": -0.43, "hydrogen_bonds_accepted": 0, "angle_from_the_leaving_atom": 9}, {"atoms": "Ge2–H16", "group": "H", "length_ang": 1.547, "bond_order": 0.96, "charge": -0.06, "angle_from_the_leaving_atom": 103}], "other_changing_bonds": [{"atoms": "H4–O5", "length_ang": 1.413, "bond_order": 0.25}, {"atoms": "O5–O6", "length_ang": 1.728, "bond_order": 0.64}]}, {"point": "the products' complex", "molecules": "Ge₃H₈O + C₂H₄O₂ + 3 H₂O", "free_energy_at_25_C_kJ_per_mol": {"ωB97M-V": -339.3, "PBE0-D3(BJ)": -339.1, "r²SCAN-D4": -333.9, "LC-ωPBE-D3(BJ)": -342.2, "ωB97M-V in C-PCM": -325.0}, "energy_without_thermal_terms_by_ωB97M-V_kJ_per_mol": -400.0, "centre": "Ge2", "centre's_charge": 0.56, "centre's_neighbours": [{"atoms": "Ge2–H4", "group": "H(O), which leaves", "length_ang": 2.882, "bond_order": 0, "charge": 0.38}, {"atoms": "Ge2–Ge1", "group": "GeH₃", "length_ang": 2.44, "bond_order": 0.97, "charge": 0.27}, {"atoms": "Ge2–Ge3", "group": "GeH₃", "length_ang": 2.441, "bond_order": 0.97, "charge": 0.27}, {"atoms": "Ge2–O5", "group": "OH", "length_ang": 1.859, "bond_order": 0.69, "charge": -0.8, "hydrogen_bonds_accepted": 1}, {"atoms": "Ge2–H16", "group": "H", "length_ang": 1.543, "bond_order": 0.95, "charge": -0.08}], "imaginary_modes_counted_as_real_per_cm": ["12i"]}], "barrier": {"at_25_C_kJ_per_mol": {"ωB97M-V": 124.7, "PBE0-D3(BJ)": 96.1, "r²SCAN-D4": 64.0, "LC-ωPBE-D3(BJ)": 143.0, "ωB97M-V in C-PCM": 142.8}, "range_over_the_methods_kJ_per_mol": 79.0, "that_range_as_percent_of_ωB97M-V's_barrier": 63, "by_ωB97M-V_it_runs": "from the separate reactants to saddle 1", "its_parts_by_ωB97M-V_kJ_per_mol": {"energy_in_a_vacuum": 92.9, "the_continuum": -14.7, "zero_point_energy": -4.1, "thermal_enthalpy": 2.8, "minus_T_times_entropy": 47.9}, "the_same_rise_by_the_structures'_B3LYP-D4_kJ_per_mol": 86.6}, "rates": [{"celsius": 25, "barrier_by_ωB97M-V_kJ_per_mol": 124.7, "log10_of_the_rate_per_second_with_1_mol_per_L_of_etchant": {"ωB97M-V": -9.1, "PBE0-D3(BJ)": -4.0, "r²SCAN-D4": 1.6, "LC-ωPBE-D3(BJ)": -12.3, "ωB97M-V in C-PCM": -12.2}, "log10_of_the_dilute_rate_constant_from_the_separate_reactants_by_ωB97M-V_L_per_mol_s": -9.1}, {"celsius": 80, "barrier_by_ωB97M-V_kJ_per_mol": 134.1, "log10_of_the_rate_per_second_with_1_mol_per_L_of_etchant": {"ωB97M-V": -7.0, "PBE0-D3(BJ)": -2.7, "r²SCAN-D4": 2.0, "LC-ωPBE-D3(BJ)": -9.7, "ωB97M-V in C-PCM": -9.6}}], "net_reaction": {"about": "That bond's reaction with the neutral reagent, between separate molecules in the continuum with no explicit water, each at 1 mol/L but for water, which is pure. The path's own products may differ from these, as by taking up water. Against eight measured equilibria, ωB97M-V's net reactions are 28 kJ/mol (109%) too favourable for the four in which HF replaces a borate's OH, and 6 (47%) off on average for the rest.", "smiles": "CC(=O)OO + [GeH3][GeH2][GeH3] >> CC(=O)O + [OH][GeH]([GeH3])[GeH3]", "free_energy_at_25_C_kJ_per_mol": {"ωB97M-V": -354.5, "PBE0-D3(BJ)": -347.7, "r²SCAN-D4": -341.9, "LC-ωPBE-D3(BJ)": -355.8, "CCSD(T)": -361.4, "ωB97M-V in C-PCM": -343.9}, "energy_without_thermal_terms_by_ωB97M-V_kJ_per_mol": -361.9}, "starts_in_the_search": 8061, "doubts": ["Some of these results are doubtful; see the notes after them."], "series": ["Ge–H, with H or GeH₃ on the centre, in which what changes is the number of GeH₃ groups on the centre", "MH–H with two M′H₃ groups, in which what changes is the elements M and M′", "GeH(GeH₃)₂–H with each etchant"], "structures_ang": {"the separate cluster": ["Ge 0.078 -1.775 1.013", "Ge -0.942 0.286 0.205", "Ge 0.616 1.564 -1.163", "H 1.325 -1.458 1.865", "H -0.905 -2.591 1.881", "H 0.518 -2.656 -0.175", "H -2.202 -0.053 -0.624", "H -1.400 1.145 1.406", "H -0.028 2.865 -1.689", "H 1.074 0.728 -2.376", "H 1.867 1.945 -0.344"], "the reactants' complex": ["Ge 1.914 0.594 -2.997", "Ge 0.277 -0.842 -1.902", "Ge 1.312 -2.187 -0.157", "H -0.350 -1.781 -2.959", "O -1.950 1.768 1.523", "O -2.592 0.699 0.824", "C -2.155 -0.523 1.199", "C -2.909 -1.599 0.481", "O -1.278 -0.703 2.020", "O 1.975 1.728 0.763", "O 0.778 0.867 3.065", "O -0.312 2.707 -0.285", "H 1.227 1.721 -3.798", "H 2.775 -0.233 -3.977", "H 2.862 1.245 -1.971", "H -0.866 0.014 -1.325", "H 1.914 -1.293 0.944", "H 0.303 -3.154 0.495", "H 2.456 -3.029 -0.764", "H 0.565 2.354 0.027", "H -3.555 -1.195 -0.307", "H -3.521 -2.139 1.221", "H -2.181 -2.304 0.056", "H 1.607 1.376 1.613", "H 2.233 0.942 0.256", "H 1.288 0.202 3.552", "H -0.004 0.382 2.720", "H -0.483 2.245 -1.121", "H -1.329 2.137 0.805"], "saddle 1": ["Ge 2.535 2.551 0.439", "Ge 2.482 0.261 -0.399", "Ge 3.143 -1.433 1.222", "H 0.944 -0.023 -0.866", "O -0.231 -0.695 -1.273", "O -1.702 -1.430 -1.803", "C -2.722 -0.616 -1.733", "C -3.986 -1.227 -2.299", "O -2.699 0.526 -1.275", "O -0.152 0.504 2.420", "O -1.222 2.078 0.459", "O -0.437 -1.833 1.090", "H 2.102 2.573 1.917", "H 1.584 3.450 -0.377", "H 3.970 3.106 0.327", "H 3.276 0.117 -1.718", "H 4.671 -1.352 1.427", "H 2.449 -1.175 2.571", "H 2.783 -2.845 0.723", "H -0.350 -1.022 1.658", "H -4.268 -0.648 -3.192", "H -4.787 -1.121 -1.552", "H -3.858 -2.282 -2.571", "H -0.489 1.118 1.719", "H 0.800 0.685 2.472", "H -0.559 2.573 -0.046", "H -1.644 1.477 -0.198", "H -1.342 -2.149 1.231", "H -0.292 -1.170 -0.373"], "the products' complex": ["Ge -3.105 1.712 -1.355", "Ge -1.252 0.179 -1.763", "Ge -1.690 -2.197 -1.413", "H 1.275 -0.354 -0.483", "O 0.044 0.626 -0.507", "O 2.071 -0.990 -0.552", "C 2.142 -1.845 0.450", "C 3.250 -2.848 0.308", "O 1.366 -1.828 1.406", "O -0.561 0.085 2.054", "O 0.447 2.583 2.730", "O 0.405 3.280 0.048", "H -4.183 1.562 -2.446", "H -3.734 1.407 0.018", "H -2.587 3.165 -1.353", "H -0.512 0.468 -3.086", "H -2.737 -2.710 -2.420", "H -0.389 -3.007 -1.582", "H -2.226 -2.407 0.016", "H -0.302 0.466 0.414", "H 3.027 -3.502 -0.551", "H 4.198 -2.333 0.091", "H 3.343 -3.453 1.217", "H 0.156 -0.579 1.967", "H -0.141 0.900 2.416", "H 1.366 2.630 3.033", "H 0.467 2.915 1.799", "H -0.423 3.725 -0.194", "H 0.284 2.348 -0.262"]}, "notes_on_the_results": {"doubts": ["The structures' own method gives a barrier 38 kJ/mol lower, so ωB97M-V's own saddle may lie elsewhere."]}, "run_times": ["search by a learned potential (OrbMol-v2) plus a model of solvation (29 atoms): 770 s on 32 vCPUs (AMD EPYC).", "convergence of saddles, with the descents to their ends, by B3LYP-D4 in C-PCM water, in PySCF (29 atoms): 1,183 s on 16 vCPUs (AMD EPYC).", "relaxation of the lowest candidates by B3LYP-D4 in C-PCM water, in PySCF, 2 runs (29 atoms): 716 to 761 s each on 16 vCPUs (AMD EPYC).", "vibrations by B3LYP-D4 in C-PCM water, in PySCF, 3 runs (29 atoms): 693 to 1,068 s each on 32 vCPUs (AMD EPYC, Intel Xeon).", "search by a learned potential (OrbMol-v2) plus a model of solvation, 3 runs (11 to 18 atoms): 18 to 634 s each on 16 vCPUs (AMD EPYC).", "relaxation of the lowest candidates by B3LYP-D4 in C-PCM water, in PySCF, 5 runs (8 to 18 atoms): 30 to 246 s each on 4 vCPUs (AMD EPYC).", "vibrations by B3LYP-D4 in C-PCM water, in PySCF, 3 runs (8 to 11 atoms): 50 to 227 s each on 4 vCPUs (AMD EPYC).", "vibrations by B3LYP-D4 in C-PCM water, in PySCF, 2 runs (12 to 18 atoms): 214 s each on 16 vCPUs (AMD EPYC).", "search by a learned potential (OrbMol-v2) plus a model of solvation, 2 runs (8 to 9 atoms): 22 to 279 s each on 4 vCPUs (AMD EPYC).", "def2-TZVPD single points in PySCF, in four functionals in SMD water, and in ωB97M-V also in C-PCM and a vacuum, 3 runs (29 atoms): 747 to 1,108 s each on 8 vCPUs (AMD EPYC, Intel Xeon).", "def2-TZVPD single points in PySCF, in four functionals in SMD water, and in ωB97M-V also in C-PCM and a vacuum, 5 runs (8 to 18 atoms): 44 to 325 s each on 4 vCPUs (AMD EPYC)."]}